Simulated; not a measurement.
{"material": "amorphous SiO₂/largely crystalline HfO₂ with an oxide layer of 50% Hg and 50% Sc", "family": "dipole layers between amorphous silica and largely crystalline hafnia", "design": {"dopant": "Sc", "codopant": "Hg", "share": 50}, "added_cations_1e14_per_cm2": {"Hg": 3.63, "Sc": 3.63}, "method": "Learned potentials made this structure. NEP89 quenched the two films, and PET-MAD relaxed them, and then, with every mass set to 25 u, melted the middle of the stack at 5000 K, held it at 3200 K for 4.5 ps, cooled it to 1400 K in 9 ps and then to 100 K, and relaxed it. r²SCAN at 500 eV (PAW, Γ point, dipole correction) then relaxed it for up to 12 steps, towards 0.12 eV/Å. Atoms tagged 0 stayed where the potentials put them, and those tagged 2 moved as one body. The undoped stacks' and crystalline oxides' values were calculated beforehand in the DFT code, with the same PAW files. A threshold shift is the vacuum step of a blank, which is the same stack with a layer of HfO₂, less this stack's.", "check_against_measurements": "This method missed its check: for six elements, differences between mean shifts were 0.32 V off, where 0.25 was allowed and predicting no change gives 0.44. That supports a large change's direction, and not its size. The other quantities are unchecked. No measured shift was compared for Hg. Measured with Sc alone, in other stacks: −0.05 V for a whole film of its oxide, with fixed charge taken out (Adachi et al., ECS Transactions 11(4), 157, 2007).", "limits": "There is no silicon channel, gate metal or fixed charge, and the layer was put at the interface by hand. The potentials have no explicit long-range electrostatics. PET-MAD's energies favour large dipoles more than r²SCAN's do, so it probably exaggerates differences between layers. The slab's free faces can set its gap. The melt's height is fixed by an assumed volume for each oxide, which the added thickness mostly repeats.", "note": "This is one small glass. Its step scatters from glass to glass by 0.6 to 1.2 V, depending on the layer, so only the mean of many is a prediction. A state's shares are as the DFT code divides it among the atoms, and another division would give other shares.", "zero_of_the_shifts": "The blank only adds HfO₂ to HfO₂, which should shift nothing, yet its vacuum step lies 0.26 ± 0.05 V from that of the stack with no layer, for an unknown cause. So the zero of these shifts is unsure by about that much, and those from the blank were mostly more negative than the measured ones.", "left_out_of_the_mean_because": "the gap was under 0.2 eV", "r2SCAN": {"vacuum_step_hafnia_less_silica_eV": -0.906, "slab_gap_eV": 0.019, "highest_filled_state_shares": {"O": 0.77, "Si": 0.01, "Hf": 0.03, "Sc": 0.0, "Hg": 0.19}, "lowest_empty_state_shares": {"O": 0.76, "Si": 0.01, "Hf": 0.02, "Sc": 0.01, "Hg": 0.2}, "threshold_shift_V": -0.739, "largest_force_left_eV_per_angstrom": 0.092, "dopants": {"Hg": {"effective_coordination_number": 2.68, "oxygen_bond_angstrom": 2.282, "share_of_its_oxygens_on_Si": 0.78, "share_of_its_oxygens_on_Hf": 0.22}, "Sc": {"effective_coordination_number": 5.22, "oxygen_bond_angstrom": 2.09, "share_of_its_oxygens_on_Si": 0.32, "share_of_its_oxygens_on_Hf": 0.74}}, "Si_O_Si_bridges": 40, "oxygens_on_one_Si": 16, "O_O_bonds": 0}, "structure_from_the_learned_potentials": {"cell_angstrom": [10.5, 10.5, 29.0], "elements": "O O O O O O Si Si Si O O O Si O Si Si Si Si O O O O O Si O O O Si O O Si O O O Si O O O Si O O Si O O O O O Si Si O Si O O O O O Si O O Si O Si O Si Si Si O O Si O O O O Hf Hf O Hf Hf O O Hf O O O Hf O O O O O O O Hf O Hf O O O O O Hf Hf O O O Hf Hf Hf O Hf O Hf O O O Hf O Hf O O O O O Hf O O O O O Hf O O Hf O Hf O O O Hf O O Hf Hf O Sc O O O O O O Hg Hg O O Hg Sc Sc Hg Sc O O", "tags": "110011000000110100011000011101011011011011000001000010111000010101010111122221121222212121222121212221222112111121121212212111122212111111112212111111111111111111", "positions_angstrom": [[9.06, 9.963, 15.039], [2.11, 3.136, 13.901], [2.245, 6.961, 6.094], [9.739, 0.756, 5.308], [9.912, 1.189, 10.206], [7.744, 10.122, 9.802], [4.377, 3.445, 6.876], [8.325, 4.834, 6.656], [2.793, 5.748, 7.023], [3.972, 4.904, 6.243], [1.731, 2.239, 8.946], [9.006, 8.667, 5.635], [4.44, 0.199, 12.043], [5.398, 10.362, 13.315], [6.05, 4.673, 8.884], [5.532, 7.594, 16.498], [5.438, 9.182, 6.712], [8.047, 7.608, 6.432], [8.058, 1.578, 7.078], [1.293, 2.636, 11.469], [3.522, 4.815, 10.739], [2.16, 9.079, 7.845], [0.265, 2.458, 6.884], [9.608, 6.411, 8.667], [4.755, 3.789, 8.436], [7.212, 4.106, 9.939], [3.284, 7.381, 10.785], [9.287, 10.223, 10.505], [3.973, 8.956, 6.037], [8.674, 4.23, 12.165], [6.451, 1.424, 6.956], [4.414, 3.39, 15.459], [1.033, 0.752, 13.225], [10.213, 9.863, 7.515], [8.737, 4.426, 10.579], [9.976, 3.62, 9.872], [1.187, 9.284, 5.437], [5.49, 6.039, 9.577], [1.96, 1.987, 12.793], [9.506, 5.06, 7.769], [9.159, 5.982, 10.167], [7.105, 5.092, 16.559], [5.422, 9.258, 8.355], [1.712, 4.614, 7.494], [3.032, 2.526, 6.762], [6.487, 8.022, 6.306], [5.645, 2.652, 6.244], [3.862, 6.156, 9.881], [9.346, 2.083, 6.218], [3.34, 6.514, 8.335], [2.411, 8.58, 6.309], [6.914, 4.845, 7.503], [6.902, 4.158, 15.268], [8.411, 7.38, 8.041], [0.012, 9.31, 9.896], [9.195, 9.884, 12.087], [0.498, 2.388, 10.107], [0.404, 7.352, 8.438], [8.251, 6.157, 5.719], [1.647, 2.975, 7.517], [6.047, 0.08, 6.152], [2.644, 7.981, 12.158], [5.942, 1.275, 8.489], [5.856, 2.912, 14.974], [10.173, 9.781, 5.894], [6.165, 10.387, 9.349], [8.738, 3.546, 5.734], [5.26, 0.121, 10.672], [0.667, 8.96, 8.459], [5.907, 2.757, 13.344], [3.427, 9.45, 12.261], [3.487, 1.494, 12.262], [1.87, 1.842, 16.468], [2.016, 4.492, 22.16], [9.013, 4.486, 22.166], [0.264, 0.351, 21.868], [0.269, 7.076, 23.261], [7.399, 8.66, 19.302], [5.619, 9.469, 20.086], [7.267, 5.601, 21.881], [0.277, 8.79, 19.01], [7.267, 0.352, 21.875], [5.518, 5.932, 23.692], [0.248, 3.072, 21.677], [3.765, 1.823, 23.261], [0.361, 6.748, 19.12], [2.014, 0.683, 23.678], [8.881, 4.345, 20.066], [5.512, 3.12, 23.646], [5.482, 4.114, 20.092], [2.024, 8.376, 23.624], [3.783, 8.325, 21.673], [0.26, 1.824, 23.26], [7.611, 6.749, 19.369], [3.774, 7.078, 23.261], [6.37, 1.624, 15.856], [9.02, 8.373, 23.638], [1.893, 5.526, 16.267], [2.02, 5.936, 23.684], [2.007, 3.122, 23.627], [5.519, 9.737, 22.157], [9.148, 5.767, 18.533], [9.016, 0.678, 23.686], [3.768, 0.352, 21.866], [5.524, 8.374, 23.636], [5.501, 0.383, 17.394], [2.211, 10.433, 16.813], [5.518, 4.487, 22.169], [1.085, 8.33, 12.204], [3.641, 2.934, 19.51], [0.211, 4.365, 18.149], [7.147, 3.138, 19.523], [5.51, 0.677, 23.684], [2.108, 4.398, 20.088], [3.66, 10.345, 18.264], [7.263, 1.824, 23.268], [1.977, 9.497, 14.942], [9.015, 9.737, 22.159], [5.586, 8.522, 17.854], [9.022, 5.93, 23.69], [3.773, 3.073, 21.68], [8.494, 5.95, 16.461], [3.771, 5.6, 21.876], [0.166, 9.49, 13.554], [1.994, 1.887, 19.504], [5.502, 1.909, 18.756], [8.894, 2.017, 18.789], [9.006, 3.121, 23.644], [7.261, 3.07, 21.683], [2.017, 9.742, 22.153], [7.44, 10.345, 17.699], [0.265, 5.598, 21.875], [3.81, 8.671, 19.468], [1.972, 9.351, 20.031], [9.045, 0.982, 17.078], [0.193, 0.015, 17.669], [5.815, 6.029, 16.794], [3.227, 3.949, 17.85], [2.53, 3.565, 15.861], [3.403, 6.849, 18.96], [0.263, 8.323, 21.675], [7.271, 7.078, 23.268], [1.995, 5.568, 18.405], [7.273, 8.322, 21.678], [3.97, 9.189, 14.445], [6.693, 8.161, 15.497], [1.627, 8.415, 17.369], [10.465, 7.774, 14.8], [4.054, 7.766, 15.872], [9.094, 8.133, 17.8], [7.434, 4.258, 17.898], [4.743, 3.89, 12.087], [7.304, 10.383, 14.071], [4.172, 0.068, 15.868], [9.312, 2.258, 15.607], [6.988, 7.141, 12.412], [0.284, 2.922, 19.527], [8.762, 7.976, 15.878], [9.056, 3.19, 13.861], [1.858, 7.408, 15.532], [3.054, 7.341, 13.581], [9.085, 9.521, 20.016]]}, "structure_after_r2SCAN": {"cell_angstrom": [10.5, 10.5, 29.0], "elements": "O O O O O O Si Si Si O O O Si O Si Si Si Si O O O O O Si O O O Si O O Si O O O Si O O O Si O O Si O O O O O Si Si O Si O O O O O Si O O Si O Si O Si Si Si O O Si O O O O Hf Hf O Hf Hf O O Hf O O O Hf O O O O O O O Hf O Hf O O O O O Hf Hf O O O Hf Hf Hf O Hf O Hf O O O Hf O Hf O O O O O Hf O O O O O Hf O O Hf O Hf O O O Hf O O Hf Hf O Sc O O O O O O Hg Hg O O Hg Sc Sc Hg Sc O O", "tags": "110011000000110100011000011101011011011011000001000010111000010101010111122221121222212121222121212221222112111121121212212111122212111111112212111111111111111111", "positions_angstrom": [[9.133, 9.966, 14.916], [2.129, 3.213, 13.748], [2.245, 6.961, 6.094], [9.739, 0.756, 5.308], [9.868, 1.208, 10.147], [7.741, 10.111, 9.774], [4.377, 3.445, 6.876], [8.325, 4.834, 6.656], [2.793, 5.748, 7.023], [3.972, 4.904, 6.243], [1.731, 2.239, 8.946], [9.006, 8.667, 5.635], [4.444, 0.226, 11.962], [5.454, 10.315, 13.168], [6.05, 4.673, 8.884], [5.615, 7.49, 16.235], [5.438, 9.182, 6.712], [8.047, 7.608, 6.432], [8.058, 1.578, 7.078], [1.26, 2.654, 11.415], [3.483, 4.862, 10.727], [2.16, 9.079, 7.845], [0.265, 2.458, 6.884], [9.608, 6.411, 8.667], [4.755, 3.789, 8.436], [7.21, 4.102, 9.94], [3.342, 7.456, 10.677], [9.274, 10.234, 10.461], [3.973, 8.956, 6.037], [8.678, 4.293, 12.145], [6.451, 1.424, 6.956], [4.517, 3.369, 15.15], [1.073, 0.784, 13.162], [10.213, 9.863, 7.515], [8.732, 4.446, 10.532], [9.962, 3.63, 9.858], [1.187, 9.284, 5.437], [5.506, 6.035, 9.588], [1.981, 2.015, 12.701], [9.506, 5.06, 7.769], [9.149, 6.0, 10.167], [7.232, 5.029, 16.285], [5.422, 9.258, 8.355], [1.712, 4.614, 7.494], [3.032, 2.526, 6.762], [6.487, 8.022, 6.306], [5.645, 2.652, 6.244], [3.878, 6.175, 9.85], [9.346, 2.083, 6.218], [3.34, 6.514, 8.335], [2.411, 8.58, 6.309], [6.914, 4.845, 7.503], [7.015, 4.1, 14.979], [8.411, 7.38, 8.041], [0.021, 9.337, 9.887], [9.196, 9.915, 12.052], [0.475, 2.382, 10.062], [0.404, 7.352, 8.438], [8.251, 6.157, 5.719], [1.647, 2.975, 7.517], [6.047, 0.08, 6.152], [2.657, 8.017, 12.021], [5.942, 1.275, 8.489], [5.949, 2.844, 14.711], [10.173, 9.781, 5.894], [6.172, 10.382, 9.317], [8.738, 3.546, 5.734], [5.244, 0.143, 10.602], [0.667, 8.96, 8.459], [6.01, 2.665, 13.086], [3.404, 9.499, 12.171], [3.51, 1.535, 12.189], [2.053, 1.798, 16.259], [2.181, 4.472, 21.842], [9.178, 4.466, 21.848], [0.429, 0.331, 21.551], [0.434, 7.056, 22.944], [7.545, 8.591, 19.037], [5.78, 9.469, 19.755], [7.432, 5.582, 21.564], [0.433, 8.704, 18.813], [7.432, 0.332, 21.557], [5.683, 5.912, 23.375], [0.413, 3.053, 21.36], [3.93, 1.803, 22.943], [0.513, 6.663, 18.878], [2.179, 0.663, 23.36], [9.072, 4.294, 19.742], [5.678, 3.1, 23.328], [5.646, 4.092, 19.764], [2.189, 8.356, 23.307], [3.948, 8.305, 21.355], [0.425, 1.804, 22.942], [7.748, 6.671, 19.041], [3.939, 7.058, 22.943], [6.471, 1.584, 15.615], [9.185, 8.353, 23.32], [2.012, 5.506, 16.041], [2.185, 5.916, 23.366], [2.172, 3.103, 23.31], [5.684, 9.718, 21.839], [9.308, 5.73, 18.212], [9.181, 0.658, 23.368], [3.933, 0.332, 21.549], [5.689, 8.354, 23.318], [5.657, 0.313, 17.16], [2.348, 10.397, 16.604], [5.684, 4.467, 21.851], [1.099, 8.34, 12.075], [3.913, 2.936, 19.21], [0.374, 4.304, 17.835], [7.332, 3.08, 19.23], [5.675, 0.658, 23.366], [2.292, 4.349, 19.777], [3.818, 10.372, 18.052], [7.428, 1.804, 22.95], [2.072, 9.463, 14.758], [9.18, 9.717, 21.841], [5.729, 8.456, 17.554], [9.187, 5.91, 23.372], [3.938, 3.054, 21.362], [8.596, 5.91, 16.139], [3.936, 5.58, 21.558], [0.246, 9.504, 13.452], [2.158, 1.944, 19.234], [5.694, 1.881, 18.475], [9.013, 1.938, 18.521], [9.171, 3.101, 23.326], [7.426, 3.051, 21.365], [2.182, 9.722, 21.835], [7.592, 10.232, 17.415], [0.43, 5.579, 21.558], [3.961, 8.637, 19.193], [2.135, 9.341, 19.74], [9.205, 0.859, 16.814], [0.357, -0.044, 17.452], [5.926, 5.932, 16.534], [3.443, 3.958, 17.584], [2.652, 3.547, 15.672], [3.579, 6.807, 18.699], [0.428, 8.303, 21.358], [7.436, 7.058, 22.95], [2.159, 5.562, 18.134], [7.438, 8.302, 21.36], [4.086, 9.103, 14.25], [6.748, 8.027, 15.158], [1.807, 8.354, 17.177], [10.533, 7.757, 14.621], [4.134, 7.654, 15.65], [9.278, 8.033, 17.549], [7.612, 4.183, 17.591], [4.753, 3.873, 11.973], [7.387, 10.398, 13.857], [4.322, -0.046, 15.67], [9.548, 2.224, 15.453], [6.758, 6.048, 12.879], [0.336, 2.884, 19.221], [8.844, 7.949, 15.654], [9.216, 3.161, 13.746], [1.948, 7.368, 15.307], [3.102, 7.314, 13.4], [9.225, 9.48, 19.715]]}, "run_times": ["melt and quench of 2 cells with the learned potential PET-MAD, 64 runs (162 atoms): 2,800 to 8,957 s each on 4 vCPUs (AMD EPYC, Intel Xeon).", "r²SCAN relaxation, 122 runs (162 atoms): 133 to 1,452 s each on 16 vCPUs (AMD EPYC, Intel Xeon).", "HSE06 single point, 2 runs (162 atoms): 422 to 810 s each on 16 vCPUs (AMD EPYC, Intel Xeon)."]}